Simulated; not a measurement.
{"formula": "CeSc3S6", "space_group": "P2_1/m", "property": "band gap", "method": {"name": "HSE06, without phonons or spin–orbit coupling", "program": "dft", "known_error": "We have no test on such magnets, and in our tests on 44 magnetic insulators of 3d metals HSE06 missed the measured gap by 0.7 eV on average."}, "notes": ["The remaining notes are on the crystal's structure and ground state.", "r²SCAN leaves the 4f electron of trivalent Ce at the Fermi level, which can make an insulator a metal. A partly filled 4f shell has several states in r²SCAN, and a calculation can end in one that is up to 0.1 eV per atom above the lowest.", "r²SCAN can choose the wrong magnetic order, or give one to a crystal that really has none."], "caution": "The crystal's structure or ground state is in some doubt; see the notes after the results.", "structure": {"cell": {"a": 10.694, "b": 3.817, "c": 10.891, "beta": 109.42}, "sites": [["Ce", "2e", 0.0535, 0.25, 0.2], ["Sc", "2e", 0.1608, 0.25, 0.5902], ["Sc", "2e", 0.4485, 0.25, 0.3363], ["Sc", "2e", 0.6775, 0.25, 0.9986], ["S", "2e", 0.1261, 0.25, 0.965], ["S", "2e", 0.39, 0.25, 0.5551], ["S", "2e", 0.4766, 0.25, 0.1122], ["S", "2e", 0.7226, 0.25, 0.7664], ["S", "2e", 0.7965, 0.25, 0.2512], ["S", "2e", 0.9189, 0.25, 0.5862]], "relaxed_in": "r²SCAN", "starting_structure": "a calculated one from the Alexandria database"}, "values": {"band_gap_eV": 1.39, "gap_type": "direct", "valence_top_at": "Γ", "conduction_bottom_at": "Γ", "least_direct_gap_eV": 1.39}, "ground_state": {"method": "r²SCAN", "program": "dft", "energy_above_hull_meV_per_atom": 22, "band_gap_eV": 0.1, "magnetic_order": "ferromagnetic", "kind_of_order_is_decided_in_this_method": false}, "notes_on_the_results": {"notes": ["Both edges belong to the majority spin.", "The remaining notes are on the crystal's structure and ground state.", "The magnetic order is undecided, since the lowest states are too close to rank with confidence."]}, "run_times": {"this_property": ["HSE06 single point with band energies (20 atoms, 20 k-points, bands at 5 k-points, spin-polarised): 87 min on 16 vCPUs (Intel Xeon)."]}}